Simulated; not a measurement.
{"formula": "RbCaCdF6", "space_group": "Imma", "property": "magnetic ground state among collinear orders", "method": {"name": "r²SCAN", "program": "dft", "known_error": "On insulators without a U in our tests, it told rightly whether a magnet has a net moment or is an antiferromagnet in 124 of 135, missed measured ordered moments by 0.4 μB on average, and gave an order to 9 of 22 that really have none. Its competing phases and elements may have used any of our builds. Put on one zero, their energies agreed within 0.13 meV per atom in nine of ten, but about one magnetic run in fifty ended in another state."}, "notes": ["The moments are spins alone, and a site's is that within a sphere whose radius is about 0.4 of its atom's shortest bond.", "A label such as F3 counts that element's sites, in the structure's order."], "caution": "Some of these results are doubtful; see the notes after them.", "structure": {"cell": {"a": 7.439, "b": 7.8, "c": 10.462}, "sites": [["Rb", "4e", 0, 0.25, 0.6452], ["Ca", "4c", 0.25, 0.25, 0.25], ["Cd", "4a", 0, 0, 0], ["F", "4e", 0, 0.25, 0.1034], ["F", "4e", 0, 0.25, 0.3681], ["F", "16j", 0.1945, 0.0308, 0.861]], "relaxed_in": "r²SCAN", "starting_structure": "a calculated one from the Alexandria database"}, "values": {"magnetic_order": "antiferromagnetic", "kind_of_order_is_decided_in_this_method": true, "net_moment_μB_per_formula_unit": 0.0, "site_moments_μB": {"Cd": [0.19, -0.19], "F3": [0.16, -0.16]}, "list_of_orders": [{"order": "the ground state's order (spins opposed in all of the Cd–Cd pairs at 3.89 Å, all at 6.43 Å and none at 7.45 Å)", "energy_meV_per_magnetic_atom": -10.2}, {"order": "spins opposed in none of the Cd–Cd pairs at 3.89 Å, all at 6.43 Å and none at 7.45 Å", "energy_meV_per_magnetic_atom": -9.8}, {"order": "spins opposed in half of the Cd–Cd pairs at 3.89 Å, half at 6.43 Å and all at 7.45 Å", "energy_meV_per_magnetic_atom": -7.1}, {"order": "spins opposed in half of the Cd–Cd pairs at 3.89 Å, half at 6.43 Å and none at 7.45 Å", "energy_meV_per_magnetic_atom": -6.5}, {"order": "parallel spins", "energy_meV_per_magnetic_atom": 0}]}, "ground_state": {"method": "r²SCAN", "program": "dft", "energy_above_hull_meV_per_atom": 85}, "notes_on_the_results": {"notes": ["By their coarse meshes of k-points, the list's energies can be several meV off.", "Spins are opposed in all of the Cd–Cd pairs at 3.90 Å. The spins form alternating (011) layers, 3.1 Å apart.", "This is the lowest state found from nine collinear starts. The list's distances and energies, per Cd, are from rougher runs with fewer k-points, on the structure relaxed from parallel spins. With the two compared states relaxed and with the full k-points, this state lies 11.6 meV per Cd below parallel spins. The list leaves out further states, from −5.2 up. In the list, the state at 0 is a metal.", "Where a spin is spread over several atoms, as here, the gap in r²SCAN was typically about half of HSE06's in our tests."]}}